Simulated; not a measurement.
{"formula": "Cu2CdGeTeS3", "space_group": "Cm", "property": "second-order optical susceptibility", "method": {"name": "r²SCAN perturbation theory to third order, for the electrons at low frequency with the ions held", "program": "The DFT code, with our own scripts for the figures over directions", "known_error": "The error of these figures isn't known, since our tests against measurement counted no such run."}, "notes": ["The response has local fields but no excitons, and keeps r²SCAN's own gap, which is about 0.5 eV on its k-mesh, though a mesh can miss the band edges.", "Copper's filled 3d levels lie too high in r²SCAN, which often makes the gap far too narrow, so the electrons' response may be several times too large.", "The values leave out spin–orbit coupling.", "The remaining notes are on the crystal's structure and ground state.", "r²SCAN puts Cu's and Ag's filled d levels too high, so such a compound's gap is typically 0.6 to 1.1 eV too narrow, and can close."], "caution": "Some of these results are doubtful; see the notes after them.", "values": {"powder_d_pm_per_V": null, "largest_d_with_pump_and_harmonic_polarised_alike_pm_per_V": null}, "structure": {"cell": {"a": 8.033, "b": 7.992, "c": 6.672, "beta": 125.58}, "sites": [["Cu", "4b", 0, 0.2234, 0], ["Cd", "2a", 0.4881, 0, 0.4547], ["Ge", "2a", 0.9656, 0, 0.4669], ["Te", "2a", 0.3575, 0, 0.7596], ["S", "2a", 0.8784, 0, 0.7346], ["S", "4b", 0.3474, 0.2754, 0.2073]], "relaxed_in": "r²SCAN", "starting_structure": "a calculated one from the Open Quantum Materials Database"}, "ground_state": {"method": "r²SCAN", "program": "dft", "energy_above_hull_meV_per_atom": 41, "magnetic_order": "none"}, "notes_on_the_results": {"notes": ["This run failed a check, so its figures are only in these notes, as calculated, and aren't given as values. In r²SCAN the least direct gap is only 0.50 eV, under our limit of 0.7 eV, below which a response of third order depends strongly on the gap, and may not be converged.", "d = χ⁽²⁾/2 in pm/V, with x along a, y along b and z normal to both: d₃₁ = +132, d₃₂ = −101, d₁₁ = +49.5, d₁₃ = +37.2, d₁₂ = +29.1, d₃₃ = +3.49, and symmetry gives the rest.", "Kurtz and Perry's root mean square over orientations, as for a powder, is 109 pm/V. With the pump and its harmonic polarised alike, d reaches 210 pm/V, at θ = 54° from z and φ = 0° from x.", "The electrons' refractive index at low frequency is 3.021 for light polarised along b; 3.058 at θ = 84° from z and φ = 180° from x; 3.205 at θ = 6° from z and φ = 0° from x (x lies along a, and z is normal to a and b). Miller's ratio, the powder's d over the cube of the mean susceptibility of 8.58, is 0.172 pm/V. The run bounds its own numerical error at 0.21 pm/V in an entry of d."]}, "run_times": {"this_property": ["r²SCAN DFPT Raman tensors and χ⁽²⁾ with their ground state (8 atoms, 4×4×4 k-mesh, 384-point k-mesh for the density and further k-points of its own for the field's response): 22 min on 16 vCPUs (AMD EPYC)."]}}